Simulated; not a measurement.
{"formula": "TaNb2VTe8", "space_group": "R3m", "property": "magnetic ground state among collinear orders", "method": {"name": "r²SCAN+rVV10", "program": "dft", "known_error": "On metals of V to Ni other than oxides and halides in our tests, it told rightly whether a magnet has a net moment or is an antiferromagnet in 82 of 96, made strong magnets' net moments 14% too large on average, and gave moments to 13 of 22 that have no magnetic order. Its competing phases and elements may have used any of our builds. Put on one zero, their energies agreed within 0.13 meV per atom in nine of ten, but about one magnetic run in fifty ended in another state."}, "notes": ["The moments are spins alone, and a site's is that within a sphere whose radius is about 0.4 of its atom's shortest bond.", "A label such as Nb1 counts that element's sites, in the structure's order.", "The values with spin–orbit coupling rest on a further run, with no atom moved and the spins started along c. All the others leave it out.", "Moments that are too large can reverse the polarisation's sign, as they do in iron.", "In our tests, without rVV10, r²SCAN made most magnetic metals' net moments too large, a few by over half. A weak moment can be several times too large, and even a large one may not be real."], "caution": "Some of these results are doubtful; see the notes after them.", "values": {"magnetic_order": "ferromagnetic", "kind_of_order_is_decided_in_this_method": false, "net_moment_μB_per_formula_unit": 3.54, "magnetisation_T": 0.13, "site_moments_μB": {"Ta": 0.45, "Nb1": 0.59, "Nb2": 0.6, "V": 1.33, "Te7": -0.14, "Te8": -0.14}, "spin_polarisation_at_fermi_level_percent": -12, "with_spin_orbit": {"sizes_of_spin_moments_μB": {"Ta": 0.4, "Nb": 0.51, "V": 1.35}, "net_spin_moment_μB_per_formula_unit": 3.18}, "without_it_on_the_same_k_points": {"sizes_of_spin_moments_μB": {"Ta": 0.41, "Nb": 0.54, "V": 1.33}, "net_spin_moment_μB_per_formula_unit": 3.27}, "list_of_orders": [{"order": "spins opposed in none of the Nb2–V pairs at 7.17 Å, all of the Nb1–Ta pairs at 7.32 Å and none of the Nb2–Ta pairs at 7.33 Å", "energy_meV_per_magnetic_atom": 0.0}, {"order": "parallel spins", "energy_meV_per_magnetic_atom": 0}, {"order": "spins opposed in none of the Nb2–V pairs at 7.17 Å, none of the Nb1–Ta pairs at 7.32 Å and all of the Nb2–Ta pairs at 7.33 Å", "energy_meV_per_magnetic_atom": 0.0}, {"order": "Nb and V opposed to Ta (spins opposed in none of the Nb2–V pairs at 7.17 Å, all of the Nb1–Ta pairs at 7.32 Å and all of the Nb2–Ta pairs at 7.33 Å)", "energy_meV_per_magnetic_atom": 0.8}, {"order": "Ta and Nb opposed to V (spins opposed in all of the Nb2–V pairs at 7.17 Å, none of the Nb1–Ta pairs at 7.32 Å and none of the Nb2–Ta pairs at 7.33 Å)", "energy_meV_per_magnetic_atom": 1.3}, {"order": "Nb opposed to Ta and V (spins opposed in all of the Nb2–V pairs at 7.17 Å, all of the Nb1–Ta pairs at 7.32 Å and all of the Nb2–Ta pairs at 7.33 Å)", "energy_meV_per_magnetic_atom": 1.7}]}, "structure": {"cell": {"a": 3.686, "c": 83.108}, "sites": [["Ta", "3a", 0, 0, 0], ["Nb", "3a", 0, 0, 0.249], ["Nb", "3a", 0, 0, 0.7511], ["V", "3a", 0, 0, 0.5002], ["Te", "3a", 0, 0, 0.0624], ["Te", "3a", 0, 0, 0.1064], ["Te", "3a", 0, 0, 0.3115], ["Te", "3a", 0, 0, 0.3552], ["Te", "3a", 0, 0, 0.5605], ["Te", "3a", 0, 0, 0.6045], ["Te", "3a", 0, 0, 0.8131], ["Te", "3a", 0, 0, 0.8541]], "relaxed_in": "r²SCAN+rVV10", "starting_structure": "a calculated one, made by putting other elements into a structure from the Materials Project or the Crystallography Open Database and relaxing it with the learned potential PET-OMat"}, "ground_state": {"method": "r²SCAN+rVV10", "program": "dft", "energy_above_hull_meV_per_atom": 45}, "notes_on_the_results": {"notes": ["By their coarse meshes of k-points, the list's energies can be several meV off.", "The polarisation is averaged over about 0.1 eV, and is negative since it favours the minority spin.", "The magnetic order is undecided, since the lowest states are too close to rank with confidence. One of them has opposed spins and no net moment, and the values are for another.", "This is the lowest state found from 35 collinear starts. The list's distances and energies, per Ta or Nb or V atom, are from rougher runs with fewer k-points, on the structure relaxed from parallel spins. With the two compared states relaxed and with the full k-points, the best other state lies within 0.1 meV per Ta or Nb or V atom of it. The list leaves out further states, from +0.4 up."]}}